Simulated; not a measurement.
{"material": "amorphous SiO₂/largely crystalline HfO₂ with an oxide layer of 75% Na and 25% Li", "family": "dipole layers between amorphous silica and largely crystalline hafnia", "design": {"dopant": "Li", "codopant": "Na", "share": 75}, "added_cations_1e14_per_cm2": {"Li": 1.81, "Na": 5.44}, "method": "Learned potentials made this structure. NEP89 quenched the two films, and PET-MAD relaxed them, and then, with every mass set to 25 u, melted the middle of the stack at 5000 K, held it at 3200 K for 4.5 ps, cooled it to 1400 K in 9 ps and then to 100 K, and relaxed it. r²SCAN at 500 eV (PAW, Γ point, dipole correction) then relaxed it for up to 12 steps, towards 0.12 eV/Å. Atoms tagged 0 stayed where the potentials put them, and those tagged 2 moved as one body. The undoped stacks' and crystalline oxides' values were calculated beforehand in the DFT code, with the same PAW files. A threshold shift is the vacuum step of a blank, which is the same stack with a layer of HfO₂, less this stack's.", "check_against_measurements": "This method missed its check: for six elements, differences between mean shifts were 0.32 V off, where 0.25 was allowed and predicting no change gives 0.44. That supports a large change's direction, and not its size. The other quantities are unchecked. No measured shift was compared for Li. No measured shift was compared for Na.", "limits": "There is no silicon channel, gate metal or fixed charge, and the layer was put at the interface by hand. The potentials have no explicit long-range electrostatics. PET-MAD's energies favour large dipoles more than r²SCAN's do, so it probably exaggerates differences between layers. The slab's free faces can set its gap. The melt's height is fixed by an assumed volume for each oxide, which the added thickness mostly repeats.", "note": "This is one small glass. Its step scatters from glass to glass by 0.6 to 1.2 V, depending on the layer, so only the mean of many is a prediction. A state's shares are as the DFT code divides it among the atoms, and another division would give other shares.", "zero_of_the_shifts": "The blank only adds HfO₂ to HfO₂, which should shift nothing, yet its vacuum step lies 0.26 ± 0.05 V from that of the stack with no layer, for an unknown cause. So the zero of these shifts is unsure by about that much, and those from the blank were mostly more negative than the measured ones.", "threshold_shift_of_all_cells_V": {"mean": -1.454, "standard_error": 0.088, "cells": 125, "mean_from_the_stack_with_no_layer": -1.189}, "r2SCAN": {"vacuum_step_hafnia_less_silica_eV": 0.713, "slab_gap_eV": 3.387, "highest_filled_state_shares": {"O": 0.92, "Si": 0.0, "Hf": 0.05, "Na": 0.02, "Li": 0.01}, "lowest_empty_state_shares": {"O": 0.68, "Si": 0.25, "Hf": 0.01, "Na": 0.05, "Li": 0.0}, "threshold_shift_V": -2.297, "largest_force_left_eV_per_angstrom": 0.092, "dopants": {"Li": {"effective_coordination_number": 2.98, "oxygen_bond_angstrom": 1.95, "share_of_its_oxygens_on_Si": 0.33, "share_of_its_oxygens_on_Hf": 0.83}, "Na": {"effective_coordination_number": 4.06, "oxygen_bond_angstrom": 2.347, "share_of_its_oxygens_on_Si": 0.67, "share_of_its_oxygens_on_Hf": 0.38}}, "Si_O_Si_bridges": 45, "oxygens_on_one_Si": 6, "O_O_bonds": 0}, "structure_from_the_learned_potentials": {"cell_angstrom": [10.5, 10.5, 28.0], "elements": "O O Si O O O O Si O O O Si O O O Si O Si Si O O O O O O O Si O Si Si O O O Si O O Si O Si O Si O O O O Si O O Si O Si O O O O Si O O Si O O Si Si O O Si Si O Si Si O O O Hf O Hf O Hf Hf Hf Hf Hf O O O O O Hf O O O O O O O Hf O Hf O Hf O Hf O O Hf O Hf O Hf O O O Hf O O O O Hf O O O O O Hf O Hf Hf O O O Hf O Hf O O O O Hf O Hf O O O O Na Li Li Na Na Na O Na O O Na O", "tags": "011101100111100111110100110110010101000001100110000011000111101100001101111222121222221211121211222122211122121111222122121211211211111122222121111111111111", "positions_angstrom": [[8.967, 6.445, 8.31], [10.048, 10.12, 13.11], [1.527, 3.34, 12.219], [5.123, 6.724, 9.903], [9.405, 0.626, 8.197], [7.789, 7.607, 10.453], [9.146, 4.773, 10.328], [9.169, 3.607, 6.442], [5.308, 5.463, 5.483], [5.667, 3.202, 13.258], [9.023, 7.02, 16.868], [9.422, 8.81, 14.064], [3.84, 7.957, 11.836], [7.286, 8.563, 8.074], [1.901, 3.538, 7.723], [0.744, 0.216, 12.142], [7.856, 1.779, 12.915], [2.008, 4.327, 9.166], [9.789, 10.404, 9.607], [2.94, 9.462, 9.871], [4.008, 9.13, 7.563], [3.59, 4.767, 9.282], [6.119, 5.39, 7.915], [0.86, 5.498, 8.984], [4.358, 0.183, 11.648], [7.241, 9.689, 12.109], [3.455, 10.267, 8.559], [7.955, 4.468, 13.889], [3.305, 9.438, 11.45], [6.698, 5.622, 6.364], [3.082, 10.198, 5.401], [0.626, 0.054, 10.504], [2.336, 0.606, 7.735], [7.628, 0.712, 11.726], [7.866, 4.524, 6.016], [8.821, 0.686, 10.652], [9.377, 0.523, 6.57], [7.292, 7.122, 6.008], [1.704, 3.716, 6.121], [3.676, 7.601, 5.268], [1.979, 0.696, 6.14], [2.06, 9.761, 12.46], [0.19, 8.34, 14.96], [3.804, 6.419, 7.448], [4.608, 0.813, 9.081], [4.473, 3.693, 12.295], [6.524, 1.343, 10.728], [8.884, 2.026, 6.117], [8.414, 7.812, 8.985], [9.402, 3.874, 8.027], [4.685, 5.792, 8.639], [0.396, 0.261, 5.992], [1.694, 3.513, 10.553], [3.043, 3.326, 12.915], [2.661, 4.949, 5.558], [9.754, 5.168, 8.932], [0.123, 4.007, 5.759], [0.739, 4.431, 13.022], [7.209, 3.078, 13.849], [4.546, 5.32, 12.082], [6.241, 7.252, 12.382], [7.172, 8.71, 6.44], [7.582, 8.095, 11.963], [4.532, 2.826, 10.907], [8.358, 9.813, 6.071], [4.127, 9.036, 5.947], [3.829, 6.07, 5.865], [2.122, 2.226, 5.564], [4.925, 6.785, 11.506], [4.929, 1.298, 10.593], [5.762, 9.239, 5.774], [9.644, 8.838, 9.276], [9.123, 4.33, 17.006], [7.293, 2.991, 17.288], [5.398, 1.796, 17.05], [3.869, 9.341, 21.198], [0.368, 5.46, 22.678], [2.116, 1.505, 22.301], [3.86, 8.327, 17.065], [7.365, 4.097, 21.208], [5.649, 5.755, 18.515], [2.118, 6.757, 22.306], [9.107, 5.508, 20.726], [7.369, 7.905, 22.732], [9.105, 0.257, 20.714], [0.367, 7.903, 22.728], [2.05, 9.578, 17.006], [0.367, 4.094, 21.203], [7.37, 9.58, 19.054], [2.038, 7.054, 16.854], [2.097, 1.877, 17.078], [5.62, 8.227, 20.917], [5.576, 4.286, 17.102], [2.116, 5.506, 20.722], [0.327, 6.859, 18.715], [0.35, 8.291, 17.221], [7.364, 2.652, 22.73], [7.366, 9.343, 21.198], [9.114, 2.981, 20.914], [9.08, 5.718, 18.546], [9.116, 8.227, 20.914], [0.366, 9.342, 21.199], [7.361, 0.21, 22.672], [0.34, 4.348, 19.058], [7.424, 8.345, 17.373], [0.401, 9.562, 19.022], [9.113, 1.506, 22.3], [5.615, 2.98, 20.916], [2.112, 0.391, 18.583], [5.618, 5.509, 20.724], [3.854, 9.595, 18.964], [5.705, 9.598, 17.066], [0.386, 3.015, 17.551], [3.812, 1.62, 18.979], [3.868, 0.207, 22.671], [2.118, 2.978, 20.911], [0.367, 2.65, 22.723], [9.146, 0.464, 18.622], [5.614, 0.258, 20.712], [3.867, 7.902, 22.728], [7.385, 4.339, 18.99], [2.117, 8.228, 20.914], [7.39, 6.899, 18.839], [5.618, 6.756, 22.31], [8.894, 7.732, 12.864], [3.82, 3.024, 17.557], [5.615, 1.503, 22.301], [7.339, 1.577, 18.711], [3.83, 4.355, 19.068], [0.359, 0.21, 22.671], [5.557, 0.427, 18.598], [3.886, 8.447, 15.135], [2.117, 5.788, 18.514], [9.159, 9.59, 17.172], [5.796, 7.085, 16.881], [0.393, 1.605, 18.97], [7.364, 5.46, 22.688], [9.116, 6.758, 22.31], [3.864, 2.65, 22.73], [3.867, 4.094, 21.205], [2.114, 0.255, 20.718], [9.26, 1.849, 17.056], [3.867, 5.46, 22.68], [3.888, 6.829, 18.601], [9.36, 5.331, 12.372], [8.678, 5.329, 15.451], [2.158, 8.921, 14.683], [5.731, 0.318, 15.182], [1.72, 5.471, 14.908], [5.661, 7.204, 14.635], [0.98, 1.777, 12.452], [8.148, 2.888, 9.724], [2.08, 4.351, 17.043], [7.209, 2.368, 15.293], [8.953, 0.864, 15.086], [8.067, 9.206, 14.83]]}, "structure_after_r2SCAN": {"cell_angstrom": [10.5, 10.5, 28.0], "elements": "O O Si O O O O Si O O O Si O O O Si O Si Si O O O O O O O Si O Si Si O O O Si O O Si O Si O Si O O O O Si O O Si O Si O O O O Si O O Si O O Si Si O O Si Si O Si Si O O O Hf O Hf O Hf Hf Hf Hf Hf O O O O O Hf O O O O O O O Hf O Hf O Hf O Hf O O Hf O Hf O Hf O O O Hf O O O O Hf O O O O O Hf O Hf Hf O O O Hf O Hf O O O O Hf O Hf O O O O Na Li Li Na Na Na O Na O O Na O", "tags": "011101100111100111110100110110010101000001100110000011000111101100001101111222121222221211121211222122211122121111222122121211211211111122222121111111111111", "positions_angstrom": [[8.967, 6.445, 8.31], [10.152, 10.014, 12.966], [1.482, 3.298, 12.176], [5.124, 6.7, 9.908], [9.405, 0.626, 8.197], [7.741, 7.652, 10.418], [9.161, 4.789, 10.336], [9.169, 3.607, 6.442], [5.308, 5.463, 5.483], [5.606, 3.124, 13.197], [9.008, 6.402, 16.592], [9.512, 8.721, 13.922], [3.893, 7.96, 11.809], [7.286, 8.563, 8.074], [1.901, 3.538, 7.723], [0.82, 0.17, 12.053], [7.904, 1.831, 12.677], [2.004, 4.326, 9.162], [9.838, 10.35, 9.562], [2.972, 9.444, 9.857], [4.008, 9.13, 7.563], [3.58, 4.768, 9.269], [6.119, 5.39, 7.915], [0.86, 5.498, 8.984], [4.422, 0.18, 11.625], [7.146, 9.669, 12.068], [3.455, 10.267, 8.559], [7.823, 4.403, 13.815], [3.378, 9.431, 11.423], [6.698, 5.622, 6.364], [3.082, 10.198, 5.401], [0.691, 0.067, 10.406], [2.336, 0.606, 7.735], [7.609, 0.65, 11.623], [7.866, 4.524, 6.016], [8.838, 0.527, 10.62], [9.377, 0.523, 6.57], [7.292, 7.122, 6.008], [1.704, 3.716, 6.121], [3.676, 7.601, 5.268], [1.979, 0.696, 6.14], [2.136, 9.762, 12.399], [0.202, 8.051, 14.767], [3.804, 6.419, 7.448], [4.608, 0.813, 9.081], [4.435, 3.66, 12.238], [6.555, 1.324, 10.601], [8.884, 2.026, 6.117], [8.414, 7.812, 8.985], [9.402, 3.874, 8.027], [4.685, 5.792, 8.639], [0.396, 0.261, 5.992], [1.678, 3.484, 10.517], [3.002, 3.333, 12.863], [2.661, 4.949, 5.558], [9.754, 5.168, 8.932], [0.123, 4.007, 5.759], [0.651, 4.338, 12.991], [7.167, 2.969, 13.721], [4.551, 5.287, 12.071], [6.272, 7.172, 12.384], [7.172, 8.71, 6.44], [7.554, 8.082, 11.953], [4.522, 2.816, 10.848], [8.358, 9.813, 6.071], [4.127, 9.036, 5.947], [3.829, 6.07, 5.865], [2.122, 2.226, 5.564], [4.941, 6.764, 11.52], [4.959, 1.297, 10.566], [5.762, 9.239, 5.774], [9.695, 8.79, 9.211], [9.149, 3.707, 16.76], [7.303, 2.38, 17.086], [5.462, 1.163, 16.774], [3.862, 8.667, 20.915], [0.36, 4.786, 22.395], [2.109, 0.83, 22.019], [3.89, 7.593, 16.786], [7.357, 3.423, 20.925], [5.625, 5.081, 18.272], [2.11, 6.083, 22.023], [9.1, 4.833, 20.444], [7.362, 7.231, 22.45], [9.098, -0.418, 20.432], [0.36, 7.229, 22.446], [2.121, 8.936, 16.678], [0.359, 3.42, 20.921], [7.289, 8.93, 18.801], [1.95, 6.414, 16.673], [2.104, 1.225, 16.774], [5.612, 7.553, 20.634], [5.551, 3.665, 16.821], [2.108, 4.832, 20.44], [0.278, 6.223, 18.499], [0.332, 7.683, 17.013], [7.357, 1.978, 22.448], [7.359, 8.669, 20.916], [9.106, 2.307, 20.632], [9.089, 5.081, 18.299], [9.109, 7.553, 20.631], [0.358, 8.668, 20.917], [7.354, -0.464, 22.39], [0.355, 3.697, 18.78], [7.384, 7.676, 17.199], [0.451, 8.919, 18.722], [9.105, 0.832, 22.018], [5.608, 2.306, 20.634], [2.142, -0.268, 18.282], [5.611, 4.835, 20.442], [3.857, 8.931, 18.693], [5.676, 8.93, 16.743], [0.408, 2.374, 17.272], [3.821, 0.964, 18.665], [3.861, -0.467, 22.388], [2.111, 2.303, 20.629], [0.36, 1.976, 22.441], [9.138, -0.155, 18.348], [5.607, -0.417, 20.43], [3.86, 7.228, 22.446], [7.367, 3.683, 18.72], [2.11, 7.553, 20.631], [7.388, 6.232, 18.62], [5.611, 6.082, 22.028], [8.918, 7.685, 12.725], [3.83, 2.377, 17.26], [5.607, 0.829, 22.018], [7.345, 0.915, 18.46], [3.834, 3.686, 18.788], [0.351, -0.465, 22.388], [5.547, -0.242, 18.312], [3.752, 7.324, 14.875], [2.079, 5.123, 18.266], [9.1, 8.895, 17.008], [5.806, 6.41, 16.661], [0.406, 0.954, 18.668], [7.356, 4.786, 22.406], [9.108, 6.083, 22.027], [3.856, 1.975, 22.448], [3.86, 3.42, 20.922], [2.106, -0.42, 20.436], [9.246, 1.224, 16.779], [3.859, 4.785, 22.397], [3.868, 6.158, 18.317], [9.33, 5.358, 12.4], [8.834, 4.924, 15.347], [2.157, 8.409, 14.698], [6.211, -0.186, 14.994], [2.054, 5.233, 14.718], [5.651, 5.932, 14.483], [0.982, 1.731, 12.394], [8.283, 2.85, 9.849], [2.101, 3.713, 16.771], [7.231, 2.081, 15.039], [9.146, 0.924, 14.593], [8.208, 9.311, 14.588]]}, "run_times": ["melt and quench of 2 cells with the learned potential PET-MAD, 64 runs (156 atoms): 2,071 to 7,393 s each on 4 vCPUs (AMD EPYC, Intel Xeon).", "r²SCAN relaxation, 126 runs (156 atoms): 105 to 1,042 s each on 16 vCPUs (AMD EPYC, Intel Xeon).", "HSE06 single point, 4 runs (156 atoms): 309 to 415 s each on 16 vCPUs (AMD EPYC)."]}